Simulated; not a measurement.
{"formula": "CaSi2B2O8", "space_group": "Pnma", "property": "the electronic and static permittivities, Born charges and optical vibrations at Γ", "method": {"name": "the dielectric response, starting from the crystal as relaxed in r²SCAN+D3", "program": "our DFT code", "run_in": "r²SCAN+D3", "as_run": ["Our DFT code calculated the response to a field and the vibrations at Γ by perturbation theory in r²SCAN+D3, for the relaxed crystal."], "by_quantity": ["birefringence: r²SCAN+D3, of the electrons alone, at long wavelengths; in size", "refractive index: r²SCAN+D3, of the electrons alone, at long wavelengths"], "in_general": "Perturbation theory gives the electronic permittivity and, except in most magnets, the Born charges. Where it can't take the ground state's functional, another stands in. Harmonic vibrations give the ions' part. Against measurements, r²SCAN's electronic permittivity was typically 5% off (HSE06's 2%), at worst 31% high or 66% low, and the top frequency 3%. Across 120 crystals, r²SCAN's static permittivity was typically 4% off below 20, and 21% above. Our DFT code gives the electrons' response and force constants. A repeat uses VASP. Our own scripts take slopes where runs give only forces or Berry phases, impose symmetry and sum rules, find the modes, and apply Gonze and Lee's formulas."}, "notes": ["Our DFT code calculated the response to a field and the vibrations at Γ by perturbation theory in r²SCAN+D3, for the relaxed crystal."], "structure": {"cell": {"a": 7.995, "b": 7.715, "c": 8.747}, "sites": [["Ca", "4c", 0.1165, 0.25, 0.0772], ["Si", "8d", 0.0521, 0.0558, 0.6927], ["B", "8d", 0.243, 0.0795, 0.4201], ["O", "4c", 0.3189, 0.25, 0.4296], ["O", "4c", 0.4835, 0.25, 0.8374], ["O", "8d", 0.1018, 0.0794, 0.3145], ["O", "8d", 0.1249, 0.0432, 0.8657], ["O", "8d", 0.1939, 0.0038, 0.5688]], "relaxed_in": "r²SCAN+D3", "starting_structure": "a measured one from the Crystallography Open Database"}, "values": {"electronic_permittivity": 2.71, "static_permittivity": 6.9, "refractive_index": 1.646, "birefringence": 0.004, "lowest_optical_vibration_at_Γ_in_cm⁻¹": 102, "highest_vibration_at_Γ_without_the_longitudinal_shift_in_cm⁻¹": 1183, "highest_vibration_at_Γ_with_the_longitudinal_shift_in_cm⁻¹": 1220}, "notes_on_the_results": {"notes": ["Electronic permittivity ε∞, with the ions held: 2.70 along a, 2.71 along b and 2.72 along c, with a mean of 2.71. Well below the gap and above the vibrations, the mean gives a refractive index of 1.646, and the birefringence is 0.004.", "Born charges in e, as means over directions, with their range over an element's sites: Ca +2.49, Si +3.25, B +2.55, O −1.78 to −1.71.", "Static permittivity, with the ions free and the cell held: 6.80 along a, 7.11 along b and 6.78 along c, with a mean of 6.90. Of the 4.19 that the ions add to the mean, 0.62 comes from the vibration at 202 cm⁻¹ (kinetic energy 77% Ca and 14% O), 0.44 from that at 206 cm⁻¹ (72% Ca and 22% O) and 0.41 from that at 213 cm⁻¹ (77% Ca and 17% O). The lowest vibration that adds 0.1 or more is at 102 cm⁻¹ (73% O and 16% Si), and adds 0.18. The polar vibrations' mean frequency, weighted by what each adds and taken over inverse squares, is 242 cm⁻¹.", "Optical vibrations at Γ, without the longitudinal shift, run from 102 to 1183 cm⁻¹, and number 153. The lowest one's kinetic energy is 73% O and 16% Si, and the highest one's 51% O and 40% B. With the field that a long polar wave brings, the highest frequency in any direction is 1220 cm⁻¹, and that vibration's kinetic energy is 51% O, 33% B and 15% Si."]}, "run_times": {"this_calculation": ["Our DFT code, r²SCAN+D3 DFPT Γ-point phonons, permittivity and Born charges with their ground state (52 atoms, 3×3×3 k-mesh, further k-points of its own for the field's response): 2.0 min on 16 vCPUs (AMD EPYC)."]}}